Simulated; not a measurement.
{"formula": "TiSnF6", "space_group": "C2/c", "property": "refractive index and optical absorption", "method": {"name": "r²SCAN by independent particles, moved to HSE06's gap, without excitons, local fields, phonons or spin–orbit coupling", "program": "dft", "known_error": "In our tests on 54 crystals with direct gaps over 1.2 eV, it missed the refractive index measured below the gap by 3% on average, while Abbe numbers were about a quarter too high, and absorption near the edge was often only half the measured."}, "notes": ["The onsets share the error of HSE06's gap. We have no test on such crystals, and in our tests on other compounds of early transition metals HSE06 was usually wider than the measured gap, mostly an edge of absorption, by 0.4 to 1.0 eV.", "Coordinates of k are in the reciprocal axes of the conventional cell.", "The remaining notes are on the crystal's structure and ground state.", "The gap of a halide in r²SCAN is typically 25 to 35% too narrow, by our tests."], "caution": "The crystal's structure or ground state is in some doubt; see the notes after the results.", "values": {"refractive_index_at_long_wavelengths": 1.73, "electronic_permittivity": 2.98, "refractive_index_at_589_nm": 1.77, "refractive_index_at_589_nm_by_polarisation": {"along b": 1.75, "at 41° from c": 1.75, "at 27° from a": 1.79}, "birefringence_at_long_wavelengths": 0.031, "birefringence_at_589_nm": 0.038, "abbe_number": 24, "onset_of_direct_absorption_at_1_per_μm_eV": 4.24, "onset_above_band_gap_eV": 0.15, "onset_of_direct_absorption_at_10_per_μm_eV": 4.38, "direct_absorption_at_589_nm_per_μm": 0, "efficiency_of_an_ideal_solar_cell_0.5_μm_thick_by_direct_absorption_percent": 0.0}, "structure": {"cell": {"a": 9.748, "b": 5.015, "c": 9.907, "beta": 103.46}, "sites": [["Ti", "4c", 0.25, 0.25, 0], ["Sn", "4e", 0, 0.2419, 0.25], ["F", "8f", 0.0925, 0.417, 0.8781], ["F", "8f", 0.1435, 0.0523, 0.4975], ["F", "8f", 0.1868, 0.3753, 0.1545]], "relaxed_in": "r²SCAN", "starting_structure": "a guess, made by putting other elements into another crystal's structure, and relaxing or resizing it with learned potentials"}, "ground_state": {"method": "r²SCAN", "program": "dft", "energy_above_hull_meV_per_atom": 7, "magnetic_order": "none"}, "notes_on_the_results": {"notes": ["Every transition is moved up by 1.10 eV, which makes the least direct gap 4.14 eV, as in HSE06. The band gap in HSE06 is 4.09 eV, and without phonons nothing is absorbed between the two.", "The transition across r²SCAN's least direct gap, at the zone-boundary point k = (0.5, 0.5, −0.5), is weak: its Kane energy 2|p|²/m is 0.05 eV, as a mean over polarisations. The first transition at that point whose mean Kane energy is 1 eV or more lies 1.78 eV higher.", "Some polarisation reaches 1 per μm at 4.17 eV, and at 4.36 eV all of them do, a spread of 0.19 eV. The first polarisation lies perpendicular to the ab plane and the last along b, 90° apart.", "Up to 11 eV, the mean ε₂, smoothed by 0.1 eV, has peaks of 3.1 at 4.6 eV, 5.0 at 7.2 eV, 4.2 at 7.8 eV and 3.2 at 9.8 eV.", "The remaining notes are on the crystal's structure and ground state.", "The crystal lies 7 meV per atom above another structure of this formula, one from our own calculations in space group P-1."]}, "run_times": {"this_property": ["HSE06 single point with band energies (16 atoms, 50 k-points, bands at 4 k-points): 24 s on 16 vCPUs (AMD EPYC).", "r²SCAN single point with independent-particle optics (16 atoms, 72 k-points, 36-point k-mesh for the optics, 128 bands, k·p interpolation between the k-points): 58 s on 4 vCPUs (AMD EPYC).", "r²SCAN single point with independent-particle optics (16 atoms, 72 k-points, 1 k-point for the optics, 36 empty bands): 19 s on 4 vCPUs (AMD EPYC).", "Together these used 12 vCPU-minutes."]}}